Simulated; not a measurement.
{"material": "amorphous As₁₉S₇₃Te₈", "family": "infrared chalcogenide glasses", "design": {"base": "S", "second": "Te", "second_percent": 8, "third": "As", "third_percent": 19, "fourth": null, "fourth_percent": 0}, "nominal_atomic_percent": {"As": 19.0, "S": 73.0, "Te": 8.0}, "method": "One cell of this glass, which learned potentials quenched from the melt and DFT then relaxed. One cell's values scatter about the glass's. The melts were cooled under a load, which was chosen to bring six trial glasses near their measured densities. So fast a quench leaves more disorder than a real glass has, and the composition may really crystallise or unmix. VASP then calculated the cells in r²SCAN+rVV10 at one k-point, without spin. A cell counts as relaxed if no force is over 0.15 eV/Å. A learned potential proposes how the ions follow a strain or a field, and directions in which it slides are pinned. That can leave one cell's modulus a fifth too high. The moduli are Voigt's averages, an upper bound. Neighbours are counted within 0.4 Å of the sum of their covalent radii but not across four-membered rings, and their means are over the atoms. The mean bond length averages each kind of bond's median. The formation energy is from the elements' crystals and molecules, whose runs had their own cutoff and k-meshes, with no correction. The electrons' responses are plain r²SCAN's. The spectrum is of independent electrons on a finer mesh, with the empty bands raised by HSE06's shift. Tauc's line is fitted where α is 100,000 to 400,000 per cm. The index is at 1550 nm, from that spectrum alone. The index leaves out the defects' absorption, below the Tauc gap or under 0.25 eV in r²SCAN. A nearly gapless cell's index can be a fifth from the others'.", "check_against_measurements": {"summary": "Against measurements on chalcogenide films and glasses, this method's mean error, and its root-mean-square error in a change, were: density 3% low and 4% (32 cases, and 1 with no value); Young's modulus 14% low and 20% (32 cases); index 7% high and 11% (18 cases); dielectric constant κ 4% high and 24% (8 cases, and 2 with no value); Tauc gap 22% low and 29% (27 cases). Over amorphous materials of all sorts, they were 1% high and 2% for 50 bond lengths, and 1% high and 13% for 53 coordination numbers. Between like materials the Tauc gap did no better than predicting no change. There were too few cases to judge dielectric constant κ. No formation energy or thermal conductivity was compared.", "properties": {"density": {"bar": "met", "least_change_taken_as_resolved": "10%"}, "Young's modulus": {"bar": "missed, with an error in a change of 20%, against a bar of 13% and 44% for predicting no change", "least_change_taken_as_resolved": "22%"}, "refractive index": {"bar": "missed, with an error in a change of 11%, against a bar of 3.5% and 22% for predicting no change", "least_change_taken_as_resolved": "13%"}, "mean bond length": {"bar": "missed, with an error in a change of 2.7% among films, against a bar of 2% and 22% for predicting no change", "least_change_taken_as_resolved": "4%"}, "mean coordination number": {"bar": "missed, with an error in a change of 13% (15% among films), against a bar of 10% and 69% for predicting no change", "least_change_taken_as_resolved": "17%"}}, "failed": {"Tauc gap, between like materials": "an error in a change of 29%, against a bar of 9% and 24% for predicting no change"}}, "atoms_in_the_cell": {"As": 20, "S": 75, "Te": 8}, "density_g_per_cm3": 2.915, "youngs_modulus_gpa": 14.065, "mean_coordination": 2.194, "mean_bond_length_angstrom": 2.242, "formation_energy_ev_per_atom": 0.027, "static_dielectric_constant": 8.281, "refractive_index": 2.468, "tauc_gap_ev": 1.686, "bulk_modulus_gpa": 10.696, "shear_modulus_gpa": 5.491, "electronic_dielectric_constant": 6.065, "hse06_gap_between_levels_at_gamma_ev": 1.19, "failures": [], "structure_from_the_learned_potential": {"cubic_cell_side_angstrom": 13.907, "positions_angstrom": {"As": [[3.169, 12.009, 2.903], [9.91, 11.195, 1.168], [4.848, 2.153, 7.779], [5.115, 0.383, 10.917], [11.872, 4.836, 11.32], [7.87, 6.684, 4.498], [9.695, 0.728, 0.026], [2.857, 8.891, 3.179], [8.193, 6.345, 8.124], [7.899, 2.64, 5.812], [9.525, 7.278, 11.473], [1.326, 3.448, 8.433], [10.677, 9.755, 8.812], [6.584, 12.118, 3.922], [2.561, 0.701, 13.824], [2.335, 9.176, 13.487], [10.815, 7.856, 2.876], [6.969, 10.077, 0.044], [5.295, 4.747, 9.614], [12.248, 4.508, 2.684]], "S": [[6.361, 5.116, 7.508], [1.429, 0.475, 1.914], [4.441, 11.075, 7.55], [11.04, 7.557, 13.175], [0.259, 1.039, 10.324], [0.205, 9.097, 12.584], [11.798, 0.07, 0.69], [13.782, 6.091, 3.25], [7.863, 13.074, 5.551], [1.576, 7.299, 6.345], [9.814, 5.161, 7.019], [5.911, 0.462, 8.751], [0.048, 2.373, 11.899], [5.773, 1.935, 5.722], [7.283, 4.627, 1.147], [11.723, 3.893, 4.825], [11.825, 10.882, 10.547], [0.211, 7.611, 11.202], [1.362, 12.91, 12.857], [0.331, 8.464, 9.359], [2.025, 10.655, 4.341], [7.971, 3.071, 2.205], [2.342, 8.965, 9.368], [12.664, 10.598, 3.118], [10.917, 7.695, 9.589], [12.052, 5.778, 13.392], [1.233, 8.78, 1.525], [3.084, 7.114, 12.849], [0.603, 2.328, 1.779], [10.312, 5.663, 2.74], [3.994, 2.236, 11.254], [6.732, 10.375, 5.472], [8.495, 2.24, 7.999], [12.324, 12.004, 7.071], [3.352, 12.989, 10.115], [11.956, 2.715, 12.217], [11.279, 11.902, 3.861], [9.841, 2.465, 1.55], [10.213, 3.407, 7.982], [4.391, 10.233, 2.174], [2.74, 11.905, 11.709], [5.714, 8.184, 9.856], [2.277, 3.524, 2.228], [4.394, 13.288, 0.356], [6.235, 10.83, 11.875], [9.098, 10.197, 13.19], [8.503, 9.917, 9.445], [13.173, 9.319, 4.644], [2.949, 0.899, 7.245], [8.701, 12.979, 10.582], [8.635, 8.366, 3.164], [13.118, 2.574, 5.46], [8.07, 11.857, 9.014], [9.614, 5.05, 11.27], [11.441, 8.27, 5.053], [8.772, 0.802, 4.734], [10.946, 13.255, 7.861], [11.705, 12.069, 13.905], [4.574, 13.042, 4.345], [4.931, 9.686, 6.009], [13.863, 6.053, 6.554], [8.243, 7.844, 6.464], [4.607, 5.705, 4.18], [5.609, 0.755, 1.28], [6.702, 1.512, 13.611], [13.786, 5.234, 8.439], [5.753, 7.361, 3.907], [4.877, 9.504, 11.175], [13.473, 1.978, 8.647], [2.49, 1.568, 5.387], [13.727, 13.132, 6.12], [6.829, 7.846, 13.699], [8.619, 13.054, 1.254], [6.239, 6.448, 10.864], [3.316, 5.628, 9.263]], "Te": [[1.469, 5.676, 1.45], [12.474, 0.105, 4.171], [4.744, 7.007, 0.72], [5.696, 3.644, 13.173], [2.122, 10.83, 7.818], [1.467, 3.796, 5.693], [11.173, 13.148, 10.395], [3.759, 6.028, 6.588]]}}, "structure_relaxed_by_dft": {"cubic_cell_side_angstrom": 14.103, "positions_angstrom": {"As": [[3.129, 12.377, 2.934], [10.026, 11.35, 1.225], [5.136, 2.066, 7.882], [5.349, 0.085, 10.818], [12.127, 4.838, 11.571], [7.884, 6.875, 4.65], [9.906, 0.666, 0.068], [2.884, 9.234, 3.269], [8.231, 6.45, 8.23], [8.023, 2.635, 5.676], [9.679, 7.289, 11.546], [1.357, 3.588, 8.581], [10.833, 9.884, 8.989], [6.571, 12.272, 3.954], [2.693, 0.746, 13.914], [2.235, 9.207, 13.75], [10.906, 7.881, 3.062], [7.092, 10.211, 0.1], [5.31, 4.924, 9.847], [12.358, 4.627, 2.855]], "S": [[6.415, 5.181, 7.695], [1.372, 0.609, 1.696], [4.268, 11.27, 7.561], [11.171, 7.487, 13.308], [0.204, 1.039, 10.33], [0.102, 8.859, 12.936], [11.996, 0.014, 0.785], [13.843, 6.218, 3.509], [7.964, 13.287, 5.458], [1.595, 7.483, 6.514], [9.815, 5.281, 7.045], [6.069, 0.176, 8.622], [14.064, 2.237, 12.019], [5.887, 1.961, 5.738], [7.744, 4.618, 0.595], [11.93, 3.855, 4.968], [12.083, 11.029, 10.684], [0.324, 7.566, 11.376], [1.515, 13.151, 12.918], [0.312, 8.612, 9.643], [1.97, 10.999, 4.355], [8.181, 3.195, 1.932], [2.301, 9.206, 9.549], [12.721, 10.678, 3.2], [11.15, 7.832, 9.755], [11.867, 5.605, 13.686], [1.21, 8.935, 1.656], [3.15, 7.146, 13.3], [0.564, 2.469, 1.551], [10.359, 5.696, 3.005], [4.406, 2.019, 11.192], [6.698, 10.613, 5.611], [8.595, 2.259, 7.86], [12.482, 12.333, 7.298], [3.421, 13.08, 10.133], [12.073, 2.65, 12.264], [11.49, 12.136, 3.949], [10.047, 2.417, 1.561], [10.253, 3.508, 7.952], [4.296, 10.588, 2.102], [2.853, 12.072, 11.796], [5.835, 8.335, 10.11], [2.07, 3.629, 2.441], [4.478, 13.533, 0.43], [6.291, 10.929, 12.141], [9.223, 10.331, 13.433], [8.714, 10.036, 9.74], [13.252, 9.443, 4.745], [3.09, 1.028, 7.33], [8.875, 13.111, 10.85], [8.734, 8.478, 3.276], [13.47, 2.627, 5.397], [8.294, 11.986, 9.256], [9.864, 5.123, 11.139], [11.53, 8.397, 5.223], [8.844, 0.784, 4.56], [11.162, 13.59, 8.2], [11.875, 12.23, 0.067], [4.614, 13.314, 4.381], [4.874, 9.906, 6.033], [14.1, 6.225, 6.742], [8.198, 8.019, 6.621], [4.705, 5.867, 4.411], [5.742, 0.845, 1.187], [6.944, 1.315, 13.672], [14.054, 5.392, 8.628], [5.79, 7.545, 3.998], [4.936, 9.584, 11.465], [13.68, 2.133, 8.728], [2.583, 1.747, 5.509], [13.915, 13.383, 6.344], [6.856, 7.974, 13.985], [8.779, 13.212, 1.316], [6.405, 6.583, 11.03], [3.38, 5.832, 9.532]], "Te": [[1.436, 5.879, 1.786], [12.833, 0.019, 4.208], [4.822, 7.254, 0.969], [6.236, 3.436, 12.832], [1.968, 10.904, 7.797], [1.506, 3.952, 5.813], [11.338, 13.276, 10.692], [3.81, 6.247, 6.758]]}}, "run_times": ["melt and quench on a learned NEP in LAMMPS, and an anneal on PET-MAD-S 1.6, 6 runs (97 to 103 atoms): 1,105 to 1,746 s each on 4 vCPUs (AMD EPYC).", "r²SCAN+rVV10 relaxation in VASP, 6 runs (97 to 103 atoms): 566 to 2,208 s each on 16 vCPUs (AMD EPYC, Intel Xeon).", "r²SCAN response to a field in VASP, 4 runs (97 to 103 atoms): 1,356 to 2,264 s each on 16 vCPUs (AMD EPYC, Intel Xeon).", "r²SCAN+rVV10 force constants in VASP, 3 runs (97 to 103 atoms): 512 to 791 s each on 16 vCPUs (AMD EPYC, Intel Xeon).", "r²SCAN+rVV10 elastic constants in VASP, 6 runs (97 to 103 atoms): 1,028 to 1,335 s each on 16 vCPUs (AMD EPYC).", "HSE06 levels in VASP, 4 runs (97 to 103 atoms): 158 to 235 s each on 16 vCPUs (AMD EPYC, Intel Xeon).", "r²SCAN optical spectrum in VASP, 4 runs (97 to 103 atoms): 563 to 695 s each on 16 vCPUs (AMD EPYC).", "r²SCAN+rVV10 force constants in VASP, with no result: 307 s on 16 vCPUs (AMD EPYC)."]}